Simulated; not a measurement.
{"formula": "CdZn4Se5", "space_group": "R3m", "property": "point defect", "of": {"defect": "interstitial Se"}, "method": {"name": "r²SCAN supercell at one k-point, searched from several starting structures in PBEsol, corrected for its size, and set against HSE06's band edges", "program": "VASP 6.6.1, with our DFT code for the band edges and the permittivity, and pydefect 0.10.1 for the correction"}, "notes": ["Charges from +2 to −2 were calculated, in a supercell of 70 atoms whose images lie 10.7 Å apart. There, at one mean-value k-point, away from Γ, VASP relaxed 16 defect structures with PBEsol, and then, with r²SCAN, the best at each charge that the defect held. A relaxation stops, often at its first step in the second functional, once it is predicted to gain under 4 meV more in the first or 8 meV in the second, and that gain is counted. One that runs out of steps may have up to 50 meV left. The size correction (after Kumagai and Oba) uses a static permittivity of 9.6 to 9.8 by axis.", "Each charge's spin was chosen at a k-point that splits degenerate levels, and in PBEsol unless another came close there, so a higher one may be the true one. Only its likeliest places were calculated, so a lower one may have been missed. Only the nearest neighbours are listed, so longer bonds may be left out.", "The remaining notes are on the crystal's structure and ground state.", "The gap in r²SCAN is typically 20 to 30% too narrow, by our tests."], "caution": "The crystal's structure or ground state is in some doubt; see the notes after the results.", "values": {"host_band_gap_eV": 1.91, "stable_charges": [1, 0], "transition_levels": [{"charges": "+1/0", "above_valence_band_eV": 0.36, "below_conduction_band_eV": 1.54}], "formation_energy_with_fermi_level_at_valence_band_top_eV": {"+2": 1.85, "+1": 1.75, "0": 2.12, "-1": 4.21, "-2": 6.33}, "formation_energy_with_fermi_level_in_mid_gap_eV": 2.12, "growth_for_these_energies": {"favours_the_defect": "most", "chemical_potentials_from_elements_at_0_K_eV": {"Se": 0.0}, "in_equilibrium_with": ["the phases into which the crystal would decompose, in its place", "elemental Se"]}, "opposite_growth": {"chemical_potentials_from_elements_at_0_K_eV": {"Se": -1.53}, "in_equilibrium_with": ["the phases into which the crystal would decompose, in its place", "elemental Cd", "solid CdSe from the Materials Project"], "adds_to_formation_energy_eV": 1.53}, "unpaired_electrons": {"+1": 1, "0": 0}, "capture_of_a_carrier": {"charge_before": 1, "captures": "electron", "zero_phonon_line_eV": 1.54, "relaxation_energy_eV": 0.26, "mean_phonon_energy_meV": 24, "huang_rhys_factor": 10.9, "classical_barrier_to_nonradiative_capture_eV": 1.58, "emission_peak_if_radiative_eV": 1.28, "emission_width_at_300_K_eV": 0.28}}, "structure": {"cell": {"a": 4.061, "c": 50.14}, "sites": [["Cd", "3a", 0, 0, 0], ["Zn", "3a", 0, 0, 0.1979], ["Zn", "3a", 0, 0, 0.4018], ["Zn", "3a", 0, 0, 0.5958], ["Zn", "3a", 0, 0, 0.7998], ["Se", "3a", 0, 0, 0.0526], ["Se", "3a", 0, 0, 0.2468], ["Se", "3a", 0, 0, 0.4507], ["Se", "3a", 0, 0, 0.6445], ["Se", "3a", 0, 0, 0.8487]], "relaxed_in": "r²SCAN", "starting_structure": "a calculated one from the Alexandria database"}, "ground_state": {"method": "r²SCAN", "program": "our DFT code", "energy_above_hull_meV_per_atom": 17, "magnetic_order": "none"}, "notes_on_the_results": {"notes": ["Aligned by the mean electrostatic potential, HSE06's valence-band top lies 0.30 eV below r²SCAN's, and its conduction-band bottom 0.22 eV above r²SCAN's, whose gap is 1.39 eV with the supercell's settings. Unless it is said below, a deep level stays put while those edges move, so its depth changes by that edge's shift.", "No negative state was found to be stable in the gap (though the crossing (0/−1) lies only 0.19 eV inside the conduction band).", "At a charge of 0, it has 1 Se at 2.38 Å and 3 Cd at 2.58 to 2.67 Å, and one Se atom has moved 1.3 Å away from it. At a charge of +1, with one unpaired electron and 51% of the atoms' spin on one Se, it has 1 Se at 2.30 Å and 3 Cd at 2.63 to 2.76 Å, and one Se atom has moved 1.3 Å away from it.", "At a charge of +2 it or the atoms near it can rearrange, but the best such structure that was found misses being stable by 0.10 eV where it comes nearest: it has 3 Se at 2.33 to 2.74 Å and 1 Cd at 2.78 Å.", "These energies put the crystal 17 meV per atom above its competing phases of other formulas, which is within the functional's error, so it is taken as level with them, which narrows the chemical potentials' range or fixes them.", "At a charge of +1 the defect can capture an electron from the conduction-band bottom, which frees 1.54 eV. The atoms then move, by 3.5 amu^½ Å in mass-weighted distance, and give 0.26 eV to phonons, so the emission peaks at 1.28 eV. Of that relaxation, 0.08 eV is the correction for the cell's size, mostly for the ions' polarisation beyond it. The motion and its forces are only those within the cell. By the forces that set off that motion, the phonons' mean energy is 24 meV, and so the Huang–Rhys factor is 11. That makes the band 0.19 eV wide at half its height in the cold, and 0.28 eV at 300 K. The two states' parabolas cross 1.6 eV up, which is the classical barrier to capture without light. Any error in HSE06's gap passes into these energies. Stiff modes rule the phonons' mean energy, so the Huang–Rhys factor is a lower bound. In our tests in GaN, this method's emission peaks were 0.15 to 0.9 eV too low.", "The remaining notes are on the crystal's structure and ground state.", "Another structure of this formula, one from the Materials Project in space group I-4m2, lies 8 meV per atom below the crystal."], "on_the_method": {"known_error": "This sort of defect wasn't checked systematically, but donors' levels deeper than 0.1 eV were 0.4 eV from measured ones on average, and anion vacancies' 0.6 eV; formation energies were 0.5 eV off for Schottky and Frenkel pairs, nearly all in halides, and a like calculation of neutral oxygen vacancies was 0.8 eV off."}}, "run_times": {"this_property": ["Our DFT code, r²SCAN single point (10 atoms, 49 k-points): 9 s on 4 vCPUs (AMD EPYC).", "Our DFT code, HSE06 single point (10 atoms, 100 k-points): 84 s on 16 vCPUs (AMD EPYC).", "Our DFT code, r²SCAN single point with band energies (10 atoms, 100 k-points, bands at 4 k-points): 11 s on 4 vCPUs (AMD EPYC).", "Our DFT code, r²SCAN DFPT Γ-point phonons, permittivity and Born charges with their ground state (10 atoms, 121 k-points, further k-points of its own for the field's response): 79 s on 16 vCPUs (AMD EPYC).", "pydefect, finite-size charge corrections, 16 runs: 2 to 3 s each on 4 vCPUs (AMD EPYC), summing to 34 s.", "Its runs, timed or not, include those on the perfect crystal, and any on an element, but not those behind its hull of competing phases."]}}